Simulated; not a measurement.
{"material": "amorphous SiO₂/largely crystalline HfO₂ with an oxide layer of 50% Al and 50% In", "family": "dipole layers between amorphous silica and largely crystalline hafnia", "design": {"dopant": "Al", "codopant": "In", "share": 50}, "added_cations_1e14_per_cm2": {"Al": 3.63, "In": 3.63}, "method": "Learned potentials made this structure. NEP89 quenched the two films, and PET-MAD relaxed them, and then, with every mass set to 25 u, melted the middle of the stack at 5000 K, held it at 3200 K for 4.5 ps, cooled it to 1400 K in 9 ps and then to 100 K, and relaxed it. r²SCAN at 500 eV (PAW, Γ point, dipole correction) then relaxed it for up to 12 steps, towards 0.12 eV/Å. Atoms tagged 0 stayed where the potentials put them, and those tagged 2 moved as one body. The undoped stacks' and crystalline oxides' values were calculated beforehand in the DFT code, with the same PAW files. A threshold shift is the vacuum step of a blank, which is the same stack with a layer of HfO₂, less this stack's.", "check_against_measurements": "This method missed its check: for six elements, differences between mean shifts were 0.32 V off, where 0.25 was allowed and predicting no change gives 0.44. That supports a large change's direction, and not its size. The other quantities are unchecked. Measured with Al alone, in other stacks: +40 mV for each 10¹⁴/cm² (Suarez-Segovia et al., IEEE Electron Device Letters), and +0.12 V for 0.56 nm of its oxide (Zheng et al., IEEE Transactions on Electron Devices, 2022). No measured shift was compared for In.", "limits": "There is no silicon channel, gate metal or fixed charge, and the layer was put at the interface by hand. The potentials have no explicit long-range electrostatics. PET-MAD's energies favour large dipoles more than r²SCAN's do, so it probably exaggerates differences between layers. The slab's free faces can set its gap. The melt's height is fixed by an assumed volume for each oxide, which the added thickness mostly repeats.", "note": "This is one small glass. Its step scatters from glass to glass by 0.6 to 1.2 V, depending on the layer, so only the mean of many is a prediction. A state's shares are as the DFT code divides it among the atoms, and another division would give other shares.", "zero_of_the_shifts": "The blank only adds HfO₂ to HfO₂, which should shift nothing, yet its vacuum step lies 0.26 ± 0.05 V from that of the stack with no layer, for an unknown cause. So the zero of these shifts is unsure by about that much, and those from the blank were mostly more negative than the measured ones.", "threshold_shift_of_all_cells_V": {"mean": 0.037, "standard_error": 0.075, "cells": 128, "mean_from_the_stack_with_no_layer": 0.302}, "r2SCAN": {"vacuum_step_hafnia_less_silica_eV": -1.89, "slab_gap_eV": 3.314, "highest_filled_state_shares": {"Si": 0.01, "O": 0.95, "Hf": 0.03, "In": 0.01, "Al": 0.0}, "lowest_empty_state_shares": {"Si": 0.0, "O": 0.49, "Hf": 0.11, "In": 0.39, "Al": 0.01}, "threshold_shift_V": 0.497, "largest_force_left_eV_per_angstrom": 0.071, "dopants": {"Al": {"effective_coordination_number": 4.02, "oxygen_bond_angstrom": 1.772, "share_of_its_oxygens_on_Si": 0.56, "share_of_its_oxygens_on_Hf": 0.5}, "In": {"effective_coordination_number": 4.7, "oxygen_bond_angstrom": 2.14, "share_of_its_oxygens_on_Si": 0.37, "share_of_its_oxygens_on_Hf": 0.58}}, "Si_O_Si_bridges": 39, "oxygens_on_one_Si": 18, "O_O_bonds": 0}, "structure_from_the_learned_potentials": {"cell_angstrom": [10.5, 10.5, 28.0], "elements": "Si O O O O O O O O O Si Si O Si O O O O O Si O O Si Si Si O O Si O O O O O Si Si Si Si O O O Si O Si O O Si O Si O O O O O O O Si Si O O Si O Si Si O O Si O O O O O Si Hf Hf O Hf Hf O O O Hf O Hf O O O O O O O O O O O Hf Hf O O O O O O O O O O O Hf O O O Hf O Hf Hf O Hf O O Hf O Hf Hf O O Hf O O Hf O O Hf Hf O Hf O O O Hf O Hf O O Hf O In O O In O O O O In O O Al In Al O Al O O Al", "tags": "01001000000011111010000110011010001111010101011010101011001001100001111011121212221222222221112211222112122112121211121212221112211121211112122111111111111111111111", "positions_angstrom": [[1.001, 0.464, 6.009], [0.889, 9.706, 9.972], [0.733, 9.462, 5.382], [10.414, 1.648, 5.668], [2.207, 10.219, 13.117], [9.079, 9.995, 8.346], [3.467, 5.588, 7.221], [7.79, 6.24, 5.021], [2.524, 7.428, 5.396], [0.857, 7.606, 7.334], [3.625, 1.691, 6.473], [9.263, 5.832, 5.604], [2.615, 4.589, 13.689], [3.387, 10.011, 14.124], [4.707, 5.718, 13.42], [9.105, 3.43, 11.593], [6.937, 5.078, 12.269], [1.061, 4.887, 7.571], [0.514, 1.779, 12.865], [0.24, 6.236, 7.964], [2.949, 3.075, 6.959], [9.174, 3.035, 7.701], [0.988, 7.881, 5.732], [8.13, 4.787, 11.244], [3.636, 2.986, 10.408], [4.939, 6.402, 5.073], [7.831, 2.153, 5.643], [8.998, 1.928, 10.847], [0.201, 6.555, 9.527], [4.55, 7.909, 7.153], [4.722, 1.911, 9.827], [6.599, 3.22, 7.701], [0.977, 0.293, 7.615], [2.572, 4.368, 7.834], [7.887, 0.712, 13.277], [0.026, 0.052, 8.919], [0.024, 6.493, 11.132], [7.333, 9.087, 10.207], [10.41, 6.859, 5.011], [5.785, 7.914, 12.02], [3.802, 6.824, 6.188], [7.818, 2.177, 9.786], [9.294, 2.764, 6.077], [7.847, 4.688, 9.624], [5.089, 1.95, 5.805], [5.826, 8.508, 10.529], [3.096, 4.083, 9.324], [7.906, 3.385, 8.678], [4.334, 3.806, 11.627], [3.947, 0.714, 7.706], [2.357, 2.273, 11.012], [9.305, 6.053, 7.228], [10.249, 1.429, 9.896], [6.349, 5.993, 7.183], [0.986, 5.36, 11.71], [4.118, 4.191, 13.17], [7.565, 9.588, 8.677], [6.233, 4.165, 5.246], [0.115, 7.906, 11.94], [6.339, 5.727, 5.576], [6.504, 0.295, 8.451], [4.973, 0.53, 8.994], [0.166, 8.036, 13.562], [2.498, 0.951, 5.561], [7.126, 8.416, 7.658], [6.422, 2.822, 6.114], [9.533, 4.225, 5.351], [8.989, 6.114, 11.418], [5.6, 7.268, 9.477], [4.644, 3.116, 14.23], [4.784, 9.743, 10.05], [5.906, 7.376, 7.888], [1.983, 2.741, 18.918], [8.736, 8.432, 18.69], [8.855, 1.22, 14.559], [8.888, 7.001, 22.56], [5.44, 8.301, 18.814], [1.885, 8.256, 20.976], [1.662, 0.918, 18.248], [1.888, 0.281, 21.17], [3.637, 9.668, 21.459], [5.387, 8.256, 20.978], [3.155, 5.394, 17.505], [0.14, 5.852, 22.984], [3.637, 3.045, 22.931], [8.888, 5.529, 21.174], [0.137, 8.291, 22.932], [5.386, 3.005, 20.974], [7.133, 3.044, 22.93], [7.137, 8.294, 22.935], [3.639, 0.605, 22.984], [9.788, 7.546, 17.244], [9.603, 2.457, 17.132], [0.04, 4.051, 14.992], [3.638, 4.416, 21.459], [0.137, 9.666, 21.462], [1.916, 3.543, 17.093], [3.541, 4.135, 19.279], [0.138, 3.043, 22.929], [7.136, 0.604, 22.989], [1.888, 3.006, 20.974], [7.019, 7.254, 18.053], [7.084, 4.395, 19.402], [3.638, 5.854, 22.987], [3.898, 6.944, 18.716], [8.886, 8.256, 20.978], [5.389, 0.28, 21.17], [10.25, 6.001, 16.039], [0.743, 1.139, 15.671], [5.386, 5.53, 21.171], [4.093, 1.749, 18.378], [7.137, 9.667, 21.464], [1.792, 5.97, 15.972], [1.889, 7.001, 22.558], [5.487, 3.16, 18.79], [9.801, 6.884, 14.371], [5.918, 9.169, 14.946], [8.886, 0.28, 21.175], [4.307, 6.377, 16.133], [5.388, 1.752, 22.558], [5.242, 4.408, 17.302], [8.887, 1.752, 22.559], [5.387, 7.002, 22.56], [7.136, 5.855, 22.984], [3.681, 9.465, 19.307], [3.087, 6.542, 14.527], [7.084, 9.457, 19.37], [0.138, 0.604, 22.985], [1.888, 1.753, 22.558], [8.788, 10.058, 17.294], [8.578, 5.035, 16.997], [2.005, 7.93, 18.926], [7.136, 4.417, 21.459], [0.137, 9.149, 19.252], [0.138, 4.417, 21.459], [1.69, 7.729, 13.942], [10.247, 9.493, 14.088], [7.385, 9.755, 13.763], [8.783, 3.715, 18.547], [1.89, 5.531, 21.168], [3.51, 0.04, 17.484], [3.633, 8.295, 22.93], [8.886, 3.006, 20.976], [8.036, 1.212, 16.533], [5.217, 9.29, 17.019], [1.498, 0.515, 11.381], [4.84, 0.111, 13.651], [4.038, 8.5, 14.419], [6.459, 5.932, 16.513], [6.596, 7.184, 14.712], [6.267, 0.898, 15.662], [2.091, 8.97, 17.212], [7.235, 2.246, 18.072], [0.736, 3.822, 12.967], [0.171, 3.821, 19.291], [1.486, 6.159, 18.44], [6.229, 6.516, 12.994], [0.392, 10.128, 17.161], [5.511, 1.661, 14.195], [6.8, 1.853, 13.079], [0.076, 0.68, 14.134], [3.243, 0.273, 15.55], [8.759, 0.711, 11.898], [0.567, 2.839, 16.138]]}, "structure_after_r2SCAN": {"cell_angstrom": [10.5, 10.5, 28.0], "elements": "Si O O O O O O O O O Si Si O Si O O O O O Si O O Si Si Si O O Si O O O O O Si Si Si Si O O O Si O Si O O Si O Si O O O O O O O Si Si O O Si O Si Si O O Si O O O O O Si Hf Hf O Hf Hf O O O Hf O Hf O O O O O O O O O O O Hf Hf O O O O O O O O O O O Hf O O O Hf O Hf Hf O Hf O O Hf O Hf Hf O O Hf O O Hf O O Hf Hf O Hf O O O Hf O Hf O O Hf O In O O In O O O O In O O Al In Al O Al O O Al", "tags": "01001000000011111010000110011010001111010101011010101011001001100001111011121212221222222221112211222112122112121211121212221112211121211112122111111111111111111111", "positions_angstrom": [[1.001, 0.464, 6.009], [0.894, 9.686, 9.952], [0.733, 9.462, 5.382], [10.414, 1.648, 5.668], [1.996, 10.237, 13.124], [9.079, 9.995, 8.346], [3.467, 5.588, 7.221], [7.79, 6.24, 5.021], [2.524, 7.428, 5.396], [0.857, 7.606, 7.334], [3.625, 1.691, 6.473], [9.263, 5.832, 5.604], [2.716, 4.5, 13.492], [3.338, 9.967, 13.956], [4.8, 5.657, 13.35], [9.162, 3.403, 11.537], [7.009, 4.971, 12.313], [1.061, 4.887, 7.571], [0.446, 1.731, 12.671], [0.24, 6.236, 7.964], [2.949, 3.075, 6.959], [9.174, 3.035, 7.701], [0.988, 7.881, 5.732], [8.157, 4.735, 11.231], [3.73, 3.006, 10.385], [4.939, 6.402, 5.073], [7.831, 2.153, 5.643], [9.072, 1.901, 10.796], [0.183, 6.581, 9.521], [4.55, 7.909, 7.153], [4.751, 1.901, 9.788], [6.599, 3.22, 7.701], [0.977, 0.293, 7.615], [2.572, 4.368, 7.834], [7.928, 0.551, 13.083], [0.029, 0.035, 8.897], [-0.027, 6.517, 11.122], [7.318, 9.076, 10.2], [10.41, 6.859, 5.011], [5.777, 7.857, 11.988], [3.802, 6.824, 6.188], [7.87, 2.151, 9.76], [9.294, 2.764, 6.077], [7.818, 4.673, 9.626], [5.089, 1.95, 5.805], [5.816, 8.492, 10.514], [3.039, 4.032, 9.331], [7.906, 3.385, 8.678], [4.533, 3.881, 11.478], [3.947, 0.714, 7.706], [2.561, 2.304, 11.219], [9.305, 6.053, 7.228], [10.337, 1.461, 9.82], [6.349, 5.993, 7.183], [0.939, 5.395, 11.706], [4.24, 4.141, 13.035], [7.565, 9.588, 8.677], [6.233, 4.165, 5.246], [-0.022, 7.92, 11.973], [6.339, 5.727, 5.576], [6.504, 0.295, 8.451], [4.978, 0.511, 8.976], [0.192, 7.859, 13.586], [2.498, 0.951, 5.561], [7.126, 8.416, 7.658], [6.422, 2.822, 6.114], [9.533, 4.225, 5.351], [8.94, 6.111, 11.369], [5.593, 7.252, 9.47], [4.762, 3.039, 14.065], [4.77, 9.728, 10.035], [5.906, 7.376, 7.888], [1.94, 2.436, 18.696], [8.669, 8.284, 18.48], [8.918, 0.981, 14.354], [8.811, 6.716, 22.339], [5.35, 8.055, 18.577], [1.807, 7.97, 20.755], [1.546, 0.647, 17.961], [1.81, -0.004, 20.95], [3.56, 9.382, 21.238], [5.31, 7.97, 20.757], [3.155, 5.185, 17.304], [0.063, 5.566, 22.763], [3.56, 2.759, 22.71], [8.81, 5.244, 20.953], [0.06, 8.006, 22.712], [5.308, 2.72, 20.753], [7.056, 2.758, 22.709], [7.059, 8.008, 22.714], [3.561, 0.319, 22.763], [9.762, 7.55, 16.952], [9.538, 2.29, 16.893], [0.063, 3.926, 14.882], [3.56, 4.131, 21.238], [0.06, 9.381, 21.241], [1.864, 3.347, 16.931], [3.48, 3.903, 19.064], [0.061, 2.758, 22.708], [7.059, 0.319, 22.768], [1.81, 2.721, 20.754], [6.976, 7.029, 17.892], [7.004, 4.137, 19.191], [3.561, 5.568, 22.766], [3.732, 6.703, 18.564], [8.809, 7.97, 20.757], [5.312, -0.005, 20.949], [10.375, 5.804, 16.084], [0.782, 0.995, 15.458], [5.309, 5.245, 20.95], [3.991, 1.517, 18.231], [7.06, 9.381, 21.243], [1.901, 5.759, 15.732], [1.812, 6.716, 22.337], [5.423, 2.933, 18.564], [9.926, 6.66, 14.369], [5.89, 9.075, 14.749], [8.809, -0.006, 20.954], [4.362, 6.275, 16.022], [5.311, 1.466, 22.337], [5.189, 4.205, 17.086], [8.81, 1.466, 22.338], [5.309, 6.716, 22.339], [7.058, 5.569, 22.763], [3.59, 9.21, 19.094], [3.16, 6.457, 14.376], [6.979, 9.226, 19.157], [0.061, 0.319, 22.764], [1.811, 1.468, 22.337], [8.726, 9.931, 17.139], [8.63, 4.891, 16.927], [1.853, 7.714, 18.69], [7.058, 4.132, 21.238], [0.066, 8.876, 19.091], [0.061, 4.132, 21.238], [1.756, 7.602, 13.73], [10.342, 9.281, 14.333], [7.356, 9.605, 13.509], [8.734, 3.461, 18.37], [1.813, 5.246, 20.947], [3.395, -0.172, 17.321], [3.556, 8.009, 22.709], [8.809, 2.72, 20.755], [8.027, 1.039, 16.297], [5.172, 9.105, 16.832], [1.572, 0.579, 11.237], [4.717, 0.074, 13.331], [4.008, 8.459, 14.229], [6.472, 5.748, 16.323], [6.641, 7.126, 14.609], [6.264, 0.696, 15.376], [2.058, 8.708, 16.952], [7.147, 2.036, 17.809], [0.796, 3.773, 12.884], [0.113, 3.567, 19.092], [1.252, 5.98, 18.05], [6.31, 6.46, 12.918], [0.29, 9.686, 16.559], [5.523, 1.528, 13.929], [6.859, 1.711, 12.873], [0.239, 0.491, 13.9], [3.293, 0.19, 15.394], [8.829, 0.582, 11.723], [0.536, 2.641, 15.958]]}, "run_times": ["melt and quench of 2 cells with the learned potential PET-MAD, 64 runs (164 atoms): 1,983 to 5,738 s each on 4 vCPUs (AMD EPYC, Intel Xeon).", "r²SCAN relaxation, 128 runs (164 atoms): 97 to 1,461 s each on 16 vCPUs (AMD EPYC, Intel Xeon).", "HSE06 single point, 4 runs (164 atoms): 412 to 609 s each on 16 vCPUs (AMD EPYC)."]}